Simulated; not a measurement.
{"formula": "Ca3As2P", "space_group": "P-62m", "property": "spin–orbit splittings at the band edges", "method": {"name": "r²SCAN with spin–orbit coupling", "program": "dft", "known_error": "In our tests on 11 semiconductors with no atom heavier than tellurium, r²SCAN's split-off energies were typically 5% under the measured ones (in Carrier and Wei, arXiv:cond-mat/0403409), while its gaps are usually too narrow, and its spin splittings have had only one test against measurement (Sakano et al., arXiv:1205.3005)."}, "notes": ["The bands, and so the gap, were made self-consistent with spin–orbit coupling, with no atom moved."], "caution": "The crystal's structure or ground state is in some doubt; see the notes after the results.", "structure": {"cell": {"a": 7.751, "c": 5.824}, "sites": [["Ca", "3f", 0.3063, 0, 0], ["Ca", "3g", 0.6519, 0, 0.5], ["As", "4h", "1/3", "2/3", 0.2181], ["P", "2e", 0, 0, 0.3051]], "relaxed_in": "r²SCAN+rVV10", "starting_structure": "a calculated one, made by putting other elements into a structure from the Materials Project or the Crystallography Open Database and relaxing it with the learned potential PET-OMat"}, "values": {"r²SCAN_gap_without_the_coupling_eV": 0.15, "r²SCAN_gap_with_the_coupling_eV": 0.08, "valence_top_at": "Γ", "conduction_bottom_at": "A", "valence_spin_splitting_meV": 0, "valence_spin_splitting_coefficient_α_eV_Å": "under 0.05", "conduction_spin_splitting_meV": 0, "conduction_spin_splitting_coefficient_α_eV_Å": "under 0.05"}, "ground_state": {"method": "r²SCAN+rVV10", "program": "dft", "energy_above_hull_meV_per_atom": 0, "magnetic_order": "none"}, "notes_on_the_results": {"notes": ["Without the coupling, neither edge is a threefold level that lies clear of the other bands, so no split-off energy is given.", "Spins at the valence edge: the band's two branches lie within 1 meV of each other. Near Γ they have no splitting that is linear in k, or one with a coefficient under 0.05 eV Å.", "Spins at the conduction edge: the band's two branches lie within 1 meV of each other. Near A they have no splitting that is linear in k, or one with a coefficient under 0.05 eV Å.", "The remaining notes are on the crystal's structure and ground state.", "In r²SCAN+rVV10, a gap as narrow as this crystal's is often half the real one, or less."]}, "run_times": {"this_property": ["r²SCAN single point, 2 runs (12 atoms): 12 s (36 k-points) and 19 s (175 k-points) on 4 vCPUs (AMD EPYC).", "r²SCAN single point with band energies (12 atoms, 96 k-points, bands at 65 k-points): 15 s on 16 vCPUs (AMD EPYC).", "r²SCAN single point with band energies (12 atoms, 96 k-points, bands at 22 k-points): 24 s on 4 vCPUs (AMD EPYC).", "r²SCAN+SOC single point with band energies (12 atoms, 80 k-points, with a search for the band edges over many further k-points): 63 s on 16 vCPUs (AMD EPYC).", "Together these used 24 vCPU-minutes."]}}